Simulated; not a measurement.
{"material": "amorphous SiO₂/largely crystalline HfO₂ with an oxide layer of Th, at 3.6×10¹⁴ cations/cm²", "family": "thinner and thicker dipole layers between amorphous silica and largely crystalline hafnia", "design": {"dopant": "Th", "codopant": null, "share": 50, "cations": 4}, "added_cations_1e14_per_cm2": {"Th": 3.63}, "method": "Learned potentials made this structure. NEP89 quenched the two films, and PET-MAD relaxed them, and then, with every mass set to 25 u, melted the middle of the stack at 5000 K, held it at 3200 K for 4.5 ps, cooled it to 1400 K in 9 ps and then to 100 K, and relaxed it. r²SCAN at 500 eV (PAW, Γ point, dipole correction) then relaxed it for up to 12 steps, towards 0.12 eV/Å. Atoms tagged 0 stayed where the potentials put them, and those tagged 2 moved as one body. The undoped stacks' and crystalline oxides' values were calculated beforehand in the DFT code, with the same PAW files. A threshold shift is the vacuum step of a blank, which is the same stack with a layer of HfO₂, less this stack's. The blank's layer has as many cations as this one. What HSE06 adds to the blank is taken from a blank with eight. No cell was tested for whether bonds still join the silica to the hafnia.", "check_against_measurements": "At this dose the method failed its check. With La, Al and Y, mean shifts from the blank were 0.165 V off, where predicting no shift gives 0.166, though the three came out in the measured order. From the stack with no layer, which wasn't the check's zero, they were 0.05 V off. The measured values were interpolated or scaled from other doses, and the other elements and quantities are unchecked at this one. No measured shift was compared for Th.", "limits": "There is no silicon channel, gate metal or fixed charge, and the layer was put at the interface by hand. The potentials have no explicit long-range electrostatics. PET-MAD's energies favour large dipoles more than r²SCAN's do, so it probably exaggerates differences between layers. The slab's free faces can set its gap. The melt's height is fixed by an assumed volume for each oxide, which the added thickness mostly repeats.", "note": "This is one small glass. Its step scatters from glass to glass by 0.6 to 1.2 V, depending on the layer, so only the mean of many is a prediction. A state's shares are as the DFT code divides it among the atoms, and another division would give other shares.", "zero_of_the_shifts": "The blank only adds HfO₂ to HfO₂, which should shift nothing, yet its vacuum step lies 0.21 ± 0.05 V from that of the stack with no layer, for an unknown cause. So the zero of these shifts is unsure by about that much, and those from the blank were mostly more negative than the measured ones.", "threshold_shift_of_all_cells_V": {"mean": -0.391, "standard_error": 0.071, "cells": 128, "mean_from_the_stack_with_no_layer": -0.178}, "r2SCAN": {"vacuum_step_hafnia_less_silica_eV": -0.771, "slab_gap_eV": 3.925, "highest_filled_state_shares": {"O": 0.95, "Si": 0.0, "Hf": 0.05, "Th": 0.0}, "lowest_empty_state_shares": {"O": 0.48, "Si": 0.06, "Hf": 0.33, "Th": 0.12}, "threshold_shift_V": -0.931, "largest_force_left_eV_per_angstrom": 0.106, "dopants": {"Th": {"effective_coordination_number": 5.38, "oxygen_bond_angstrom": 2.331, "share_of_its_oxygens_on_Si": 0.45, "share_of_its_oxygens_on_Hf": 0.7}}, "Si_O_Si_bridges": 42, "oxygens_on_one_Si": 11, "O_O_bonds": 0}, "structure_from_the_learned_potentials": {"cell_angstrom": [10.5, 10.5, 28.0], "elements": "O Si Si O O Si Si O O Si O O Si O O O O O Si O O O O O O O O O Si O O Si O O O Si Si O O O Si O O O Si O O Si O O Si Si Si O Si O O O O Si O O Si Si Si O Si Si O O O O O O Hf O Hf Hf O O O O Hf Hf O Hf O O O O O O Hf Hf O O Hf Hf O O Hf O O Hf Hf O O O O Hf Hf O O Hf O O Hf O O O O O Hf O O Hf O Hf O Hf O O O O Hf O O O Hf O O O O Hf O Th Th O Th O Th O O O O O", "tags": "011101000001011010001111010101010000000011110111101000111001010111011001112211222121221112221211221122122221111211211122121212111222221211221121111111111111", "positions_angstrom": [[0.079, 10.281, 7.561], [0.566, 0.733, 15.545], [7.415, 5.731, 10.537], [0.803, 3.65, 9.691], [1.404, 2.57, 7.357], [6.709, 3.273, 9.033], [5.028, 10.358, 6.925], [2.867, 2.865, 5.247], [10.083, 4.404, 7.581], [9.795, 4.608, 5.969], [2.537, 8.238, 8.329], [7.972, 2.647, 9.884], [1.362, 2.436, 5.736], [9.027, 8.764, 11.93], [6.141, 10.074, 11.171], [9.0, 10.304, 5.402], [8.486, 6.889, 10.126], [5.268, 10.115, 8.504], [1.043, 3.939, 8.157], [8.203, 4.44, 5.618], [8.497, 9.333, 9.247], [6.004, 6.368, 11.153], [2.767, 2.633, 11.088], [0.242, 8.624, 10.003], [4.459, 1.349, 6.622], [8.754, 3.464, 14.069], [0.972, 0.906, 5.345], [4.506, 8.261, 10.142], [0.024, 10.211, 5.923], [1.59, 4.804, 11.925], [4.045, 9.175, 6.392], [4.269, 1.94, 10.791], [6.815, 3.069, 7.401], [0.403, 8.743, 5.402], [2.076, 5.134, 7.762], [9.358, 0.05, 8.613], [3.682, 5.298, 7.984], [0.218, 3.483, 5.209], [10.279, 6.094, 5.519], [7.656, 1.917, 5.282], [4.527, 6.729, 10.613], [0.623, 3.989, 14.249], [7.902, 4.811, 11.735], [10.423, 2.737, 11.846], [0.621, 7.326, 6.142], [4.062, 5.578, 9.538], [4.984, 1.883, 12.222], [4.997, 9.817, 10.074], [3.829, 0.447, 10.335], [2.228, 7.192, 5.932], [10.157, 2.838, 13.617], [4.264, 2.882, 6.093], [7.805, 0.562, 6.147], [8.265, 0.832, 7.692], [8.977, 1.887, 10.886], [5.302, 2.679, 9.706], [6.906, 4.876, 9.244], [6.435, 10.212, 6.143], [4.238, 3.925, 7.35], [1.784, 6.397, 11.509], [4.31, 6.599, 7.23], [1.447, 6.485, 9.953], [3.308, 7.849, 6.94], [1.367, 3.408, 11.146], [1.133, 7.754, 8.981], [9.866, 0.968, 9.885], [7.058, 3.302, 5.83], [9.137, 8.368, 10.391], [3.393, 6.598, 11.799], [5.545, 3.432, 5.213], [0.199, 7.421, 7.727], [8.273, 1.312, 12.176], [10.226, 7.311, 19.016], [2.176, 8.754, 17.669], [4.265, 3.729, 21.266], [0.383, 3.732, 22.74], [6.024, 8.968, 18.691], [3.56, 7.239, 17.401], [5.68, 5.484, 20.783], [3.15, 5.479, 20.978], [2.824, 0.228, 22.788], [4.343, 4.286, 13.619], [6.928, 1.978, 22.366], [0.297, 5.324, 18.617], [8.402, 5.48, 20.978], [6.929, 8.978, 22.366], [1.662, 0.543, 18.59], [4.35, 1.898, 17.045], [6.927, 3.515, 18.271], [8.074, 7.228, 22.79], [5.634, 3.732, 22.738], [5.677, 1.982, 20.78], [3.332, 4.01, 17.639], [1.68, 8.977, 22.367], [10.379, 1.689, 16.656], [6.869, 0.251, 18.415], [1.679, 5.478, 22.368], [4.266, 7.229, 21.267], [7.175, 9.451, 14.238], [5.748, 6.926, 13.956], [1.679, 1.978, 22.366], [0.383, 0.232, 22.739], [9.362, 5.34, 17.24], [9.516, 3.729, 21.266], [9.515, 7.231, 21.266], [0.382, 7.234, 22.742], [0.428, 1.983, 20.782], [2.218, 0.732, 15.712], [9.707, 0.145, 19.109], [5.389, 8.633, 14.828], [6.881, 5.375, 17.603], [3.152, 8.978, 20.978], [0.008, 9.71, 15.56], [9.498, 5.111, 15.256], [8.074, 0.228, 22.789], [9.674, 3.687, 19.208], [6.543, 0.466, 12.989], [4.353, 3.426, 19.195], [2.824, 7.226, 22.79], [3.151, 1.981, 20.977], [7.026, 7.362, 18.088], [8.401, 8.98, 20.978], [3.238, 0.11, 17.485], [2.825, 3.728, 22.791], [1.508, 3.502, 18.33], [9.515, 0.23, 21.265], [4.399, 0.168, 19.129], [5.823, 1.943, 18.662], [4.679, 10.212, 13.901], [4.264, 0.23, 21.265], [5.632, 0.233, 22.739], [0.43, 5.484, 20.784], [8.401, 1.98, 20.976], [5.632, 7.232, 22.741], [0.496, 9.157, 18.756], [0.429, 8.982, 20.782], [2.161, 5.831, 17.75], [4.842, 9.089, 16.879], [6.93, 5.478, 22.367], [5.68, 8.982, 20.783], [4.422, 7.599, 19.131], [4.824, 5.494, 17.274], [8.075, 3.728, 22.79], [0.146, 1.986, 18.61], [3.543, 7.349, 15.352], [9.797, 8.251, 13.938], [2.526, 5.607, 14.352], [8.615, 6.43, 14.066], [4.092, 2.102, 14.496], [0.174, 1.37, 14.062], [6.563, 4.938, 13.59], [1.05, 7.234, 12.639], [0.497, 6.496, 15.176], [7.291, 4.998, 15.736], [6.201, 1.972, 14.394], [2.946, 3.827, 15.691]]}, "structure_after_r2SCAN": {"cell_angstrom": [10.5, 10.5, 28.0], "elements": "O Si Si O O Si Si O O Si O O Si O O O O O Si O O O O O O O O O Si O O Si O O O Si Si O O O Si O O O Si O O Si O O Si Si Si O Si O O O O Si O O Si Si Si O Si Si O O O O O O Hf O Hf Hf O O O O Hf Hf O Hf O O O O O O Hf Hf O O Hf Hf O O Hf O O Hf Hf O O O O Hf Hf O O Hf O O Hf O O O O O Hf O O Hf O Hf O Hf O O O O Hf O O O Hf O O O O Hf O Th Th O Th O Th O O O O O", "tags": "011101000001011010001111010101010000000011110111101000111001010111011001112211222121221112221211221122122221111211211122121212111222221211221121111111111111", "positions_angstrom": [[0.079, 10.281, 7.561], [0.862, 0.559, 15.517], [7.491, 5.717, 10.504], [0.893, 3.634, 9.699], [1.404, 2.57, 7.357], [6.77, 3.267, 9.033], [5.028, 10.358, 6.925], [2.867, 2.865, 5.247], [10.083, 4.404, 7.581], [9.795, 4.608, 5.969], [2.537, 8.238, 8.329], [8.032, 2.624, 9.874], [1.362, 2.436, 5.736], [9.085, 8.745, 11.95], [6.25, 10.002, 11.134], [9.0, 10.304, 5.402], [8.546, 6.891, 10.112], [5.268, 10.115, 8.504], [1.043, 3.939, 8.157], [8.203, 4.44, 5.618], [8.512, 9.345, 9.276], [6.072, 6.326, 11.109], [2.896, 2.639, 11.126], [0.269, 8.638, 9.995], [4.459, 1.349, 6.622], [8.98, 3.28, 14.072], [0.972, 0.906, 5.345], [4.557, 8.233, 10.124], [0.024, 10.211, 5.923], [1.676, 4.794, 11.922], [4.045, 9.175, 6.392], [4.386, 1.916, 10.821], [6.815, 3.069, 7.401], [0.403, 8.743, 5.402], [2.076, 5.134, 7.762], [9.358, 0.05, 8.613], [3.682, 5.298, 7.984], [0.218, 3.483, 5.209], [10.279, 6.094, 5.519], [7.656, 1.917, 5.282], [4.592, 6.702, 10.602], [0.856, 3.817, 14.237], [8.005, 4.762, 11.667], [10.576, 2.661, 11.844], [0.621, 7.326, 6.142], [4.091, 5.558, 9.532], [5.165, 1.816, 12.212], [5.061, 9.787, 10.078], [3.912, 0.423, 10.392], [2.228, 7.192, 5.932], [10.382, 2.669, 13.614], [4.264, 2.882, 6.093], [7.805, 0.562, 6.147], [8.265, 0.832, 7.692], [9.065, 1.877, 10.861], [5.369, 2.68, 9.713], [6.995, 4.868, 9.203], [6.435, 10.212, 6.143], [4.238, 3.925, 7.35], [1.859, 6.39, 11.52], [4.31, 6.599, 7.23], [1.483, 6.49, 9.97], [3.308, 7.849, 6.94], [1.481, 3.389, 11.146], [1.14, 7.747, 8.986], [9.936, 0.974, 9.844], [7.058, 3.302, 5.83], [9.173, 8.373, 10.408], [3.472, 6.583, 11.802], [5.545, 3.432, 5.213], [0.199, 7.421, 7.727], [8.404, 1.266, 12.151], [10.581, 7.083, 19.003], [2.544, 8.533, 17.676], [4.68, 3.498, 21.234], [0.798, 3.501, 22.708], [6.386, 8.767, 18.656], [3.927, 7.019, 17.392], [6.096, 5.253, 20.751], [3.566, 5.248, 20.946], [3.24, -0.003, 22.756], [4.529, 4.188, 13.641], [7.344, 1.747, 22.334], [0.637, 5.1, 18.587], [8.817, 5.249, 20.946], [7.345, 8.747, 22.334], [2.017, 0.328, 18.544], [4.669, 1.693, 16.998], [7.276, 3.286, 18.219], [8.489, 6.997, 22.758], [6.049, 3.501, 22.706], [6.093, 1.751, 20.749], [3.665, 3.806, 17.64], [2.095, 8.746, 22.336], [10.732, 1.549, 16.628], [7.234, 0.037, 18.358], [2.095, 5.247, 22.337], [4.681, 6.998, 21.235], [7.406, 9.322, 14.22], [6.014, 6.81, 13.882], [2.094, 1.747, 22.334], [0.799, 0.001, 22.708], [9.648, 5.12, 17.242], [9.932, 3.498, 21.234], [9.931, 7.0, 21.234], [0.798, 7.003, 22.71], [0.844, 1.752, 20.751], [2.514, 0.519, 15.676], [10.085, -0.076, 19.087], [5.625, 8.479, 14.789], [7.224, 5.164, 17.606], [3.567, 8.747, 20.946], [0.262, 9.559, 15.559], [9.721, 4.936, 15.244], [8.49, -0.003, 22.757], [10.033, 3.464, 19.178], [6.728, 0.337, 12.969], [4.718, 3.194, 19.164], [3.239, 6.995, 22.759], [3.566, 1.75, 20.945], [7.385, 7.168, 18.039], [8.816, 8.749, 20.946], [3.579, -0.109, 17.456], [3.241, 3.497, 22.76], [1.864, 3.303, 18.351], [9.93, -0.001, 21.233], [4.765, -0.056, 19.083], [6.177, 1.721, 18.612], [4.904, 10.064, 13.879], [4.68, -0.001, 21.233], [6.048, 0.002, 22.707], [0.846, 5.253, 20.752], [8.817, 1.749, 20.944], [6.048, 7.001, 22.71], [0.85, 8.925, 18.718], [0.845, 8.751, 20.75], [2.504, 5.631, 17.724], [5.177, 8.876, 16.852], [7.345, 5.247, 22.336], [6.095, 8.751, 20.751], [4.804, 7.375, 19.11], [5.166, 5.274, 17.267], [8.491, 3.497, 22.759], [0.508, 1.77, 18.59], [3.831, 7.155, 15.348], [9.883, 8.127, 13.955], [2.718, 5.453, 14.388], [8.825, 6.226, 14.015], [4.312, 1.965, 14.518], [0.457, 1.208, 14.024], [6.772, 4.796, 13.583], [1.124, 7.235, 12.633], [0.691, 6.339, 15.162], [7.561, 4.846, 15.722], [6.419, 1.829, 14.37], [3.17, 3.646, 15.706]]}, "run_times": ["melt and quench of 2 cells with the learned potential PET-MAD, 64 runs (156 atoms): 2,173 to 4,870 s each on 4 vCPUs (AMD EPYC, Intel Xeon).", "r²SCAN relaxation, 128 runs (156 atoms): 116 to 802 s each on 16 vCPUs (AMD EPYC, Intel Xeon).", "HSE06 single point, 4 runs (156 atoms): 356 to 681 s each on 16 vCPUs (AMD EPYC, Intel Xeon)."]}